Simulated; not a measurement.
{"formula": "V2RhPt9", "space_group": "P4/mmm", "property": "magnetic ground state among collinear orders", "method": {"name": "r²SCAN", "program": "dft", "known_error": "On metals of V to Ni other than oxides and halides in our tests, it told rightly whether a magnet has a net moment or is an antiferromagnet in 82 of 96, made strong magnets' net moments 14% too large on average, and gave moments to 13 of 22 that have no magnetic order. Its competing phases and elements may have used any of our builds. Put on one zero, their energies agreed within 0.13 meV per atom in nine of ten, but about one magnetic run in fifty ended in another state."}, "notes": ["The moments are spins alone, and a site's is that within a sphere whose radius is about 0.4 of its atom's shortest bond.", "A label such as Pt1 counts that element's sites, in the structure's order.", "The values with spin–orbit coupling rest on a further run, with no atom moved and the spins started along c. All the others leave it out.", "The polarisation is averaged over about 0.1 eV.", "Moments that are too large can reverse the polarisation's sign, as they do in iron.", "In our tests r²SCAN made most magnetic metals' net moments too large, a few by over half. A weak moment can be several times too large, and even a large one may not be real."], "caution": "Some of these results are doubtful; see the notes after them.", "structure": {"cell": {"a": 3.895, "c": 11.718}, "sites": [["V", "2g", 0, 0, 0.3291], ["Rh", "1a", 0, 0, 0], ["Pt", "1c", 0.5, 0.5, 0], ["Pt", "2e", 0, 0.5, 0.5], ["Pt", "2h", 0.5, 0.5, 0.3354], ["Pt", "4i", 0, 0.5, 0.1711]], "relaxed_in": "r²SCAN", "starting_structure": "a calculated one from the Alexandria database"}, "values": {"magnetic_order": "ferromagnetic", "kind_of_order_is_decided_in_this_method": false, "net_moment_μB_per_formula_unit": 1.45, "magnetisation_T": 0.095, "site_moments_μB": {"V": 1.51, "Rh": -0.45, "Pt1": -0.18, "Pt2": -0.12, "Pt3": -0.14, "Pt4": -0.18}, "spin_polarisation_at_fermi_level_percent": 39, "with_spin_orbit": {"sizes_of_spin_moments_μB": {"V": 1.51, "Rh": 0.45, "Pt": 0.15}, "net_spin_moment_μB_per_formula_unit": 1.48}, "without_it_on_the_same_k_points": {"sizes_of_spin_moments_μB": {"V": 1.52, "Rh": 0.61, "Pt": 0.2}, "net_spin_moment_μB_per_formula_unit": 0.94}, "list_of_orders": [{"order": "parallel spins", "energy_meV_per_magnetic_atom": 0}, {"order": "spins opposed in all of the V–V pairs at 3.89 Å and all at 4.01 Å (no moment on Rh)", "energy_meV_per_magnetic_atom": 2.1}, {"order": "spins opposed in none of the V–V pairs at 3.89 Å and all at 4.01 Å (no moment on Rh)", "energy_meV_per_magnetic_atom": 4.7}, {"order": "spins opposed in all of the Rh–V pairs at 3.86 Å, none of the V–V pairs at 3.89 Å, none of the Rh–Rh pairs at 3.89 Å and all of the V–V pairs at 4.01 Å", "energy_meV_per_magnetic_atom": 14.1}]}, "ground_state": {"method": "r²SCAN", "program": "dft", "energy_above_hull_meV_per_atom": 32}, "notes_on_the_results": {"notes": ["By their coarse meshes of k-points, the list's energies can be several meV off.", "The magnetic order is undecided, since the lowest states are too close to rank with confidence. One of them has opposed spins and no net moment, and the values are for another. The opposed moments on Rh are too small to count in the order's name, and over 0.5 μB they would make it ferrimagnetic.", "This is the lowest state found from 15 collinear starts. The list's distances and energies, per V, are from rougher runs with fewer k-points, on the structure relaxed from parallel spins. With the full k-points, and relaxed only where that promised a gain, the best other state lies 0.1 meV per V higher. The list leaves out further states, from +6.9 up."]}}